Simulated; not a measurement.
{"formula": "MgPd6Cu2", "space_group": "P4_2/mnm", "property": "relaxed structure and formation energy", "method": {"name": "r²SCAN", "program": "dft", "known_error": "On alloys and other crystals with few anions or none in our tests, it missed measured formation enthalpies by 0.05 eV per atom and volumes by 1.5% on average. Its competing phases and elements may have used any of our builds. Put on one zero, their energies agreed within 0.13 meV per atom in nine of ten, but about one magnetic run in fifty ended in another state."}, "notes": ["A learned potential took the relaxation's first steps, and DFT finished it. No distortion of lower symmetry was looked for, except any that an order of spins or orbitals brings, so the crystal may be unstable against one.", "The hull is built from a list of measured and predicted phases of these elements, in the same method. Most of those were relaxed by a learned potential and then loosely by DFT, which in a few left the potential's cell as it was.", "In our tests the cohesive energies of 22 transition metals missed by 0.4 eV per atom on average, and a compound carries its elements' errors in proportion.", "The states at the Fermi level are averaged over about 0.1 eV.", "A label such as Pd1 counts that element's sites, in the structure's order.", "The formation energy is relative to hcp Mg, fcc Pd (ferromagnetic in r²SCAN, unlike the real metal; the moments lower that metal by about 10 meV per Pd atom) and fcc Cu.", "Our list of phases has no other structure of this formula, so none was compared."], "values": {"formation_energy_eV_per_atom": -0.249, "energy_above_hull_meV_per_atom": 25, "cohesive_energy_eV_per_atom": 4.04, "band_gap_eV": 0.0, "states_at_fermi_level_per_eV_per_atom": 0.65, "unenhanced_sommerfeld_coefficient_mJ_per_K2_per_mol_of_atoms": 1.53, "density_g_per_cm3": 10.21, "volume_Å3_per_atom": 14.27, "magnetic_order": "none", "dimensions_of_bonding": 3, "is_polar": false, "nearest_neighbours_Å": {"Mg–Pd": 2.64, "Pd–Cu": 2.66}, "neighbours": {"Mg": "8 Pd (4 at 2.64 and 4 at 2.65 Å) and 4 Cu at 2.85 Å [cuboctahedron]", "Pd1": "2 Mg at 2.64 Å, 4 Cu at 2.72 Å and 6 Pd (2 at 2.72 and 4 at 2.75 Å) [cuboctahedron]", "Pd2": "1 Mg at 2.65 Å, 3 Cu (1 at 2.66 and 2 at 2.68 Å) and 8 Pd at 2.72 to 2.79 Å [cuboctahedron]", "Cu": "10 Pd (2 at 2.66, 4 at 2.68 and 4 at 2.72 Å) and 2 Mg at 2.85 Å [cuboctahedron]"}, "shortest_distances_of_other_pairs_Å": {"Mg–Mg": 3.92, "Cu–Cu": 3.92}, "lowest_mixture_of_other_formulas": [{"formula": "MgPd6Cu5", "space_group": "Cmmm", "share_of_atoms": 0.533, "formation_energy_eV_per_atom": -0.258, "structure_is_from": "OQMD"}, {"formula": "MgPd7", "space_group": "Fm-3m", "share_of_atoms": 0.267, "formation_energy_eV_per_atom": -0.263, "structure_is_by_analogy": true}, {"formula": "MgPd5", "space_group": "Cmmm", "share_of_atoms": 0.2, "formation_energy_eV_per_atom": -0.334, "structure_is_from": "Alexandria"}], "energy_above_that_mixture_meV_per_atom": 25}, "structure": {"cell": {"a": 8.09, "c": 3.924}, "sites": [["Mg", "2a", 0, 0, 0], ["Pd", "4f", 0.3454, 0.3454, 0], ["Pd", "8i", 0.0091, 0.328, 0], ["Cu", "4g", 0.3198, 0.6802, 0]], "relaxed_in": "r²SCAN", "before_relaxation": {"source": "a calculated one from the Alexandria database", "space_group": "P4_2/mnm", "cell": {"a": 8.193, "c": 3.968}, "sites": [["Mg", "2a", 0, 0, 0], ["Pd", "4f", 0.3448, 0.3448, 0], ["Pd", "8i", 0.0084, 0.3283, 0], ["Cu", "4g", 0.3206, 0.6794, 0]]}}, "notes_on_the_results": {"notes": ["The relaxed crystal is itself among the listed phases, one from Alexandria.", "No lower state came from starting with parallel or opposed spins."]}, "run_times": {"relaxation_and_ground_state": ["The learned potential PET-MAD, first guess at the structure, which DFT may not use (18 atoms): 31 s on 4 vCPUs (AMD EPYC).", "r²SCAN single point, 9 runs (18 atoms): from 19 s to 74 s (both of those: 126 k-points, spin-polarised, light settings) on 4 vCPUs, summing to 5.5 min.", "r²SCAN single point, 2 runs (18 atoms, 126 k-points, spin-polarised, light settings): 14 to 18 s each on 16 vCPUs (AMD EPYC).", "r²SCAN relaxation (18 atoms, 160 k-points, 5 steps): 43 s on 4 vCPUs (Intel Xeon 6975P-C).", "r²SCAN single point with band energies (18 atoms, 180 k-points, bands at 109 k-points): 52 s on 4 vCPUs (Intel Xeon Platinum 8488C).", "Together these used 39 vCPU-minutes."]}}